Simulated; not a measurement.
{"title": "Ga(CH₃)₃(g) → Ga(CH₃)₂* + CH₃*, at two bonded surface atoms (bare Al and bare N) on GaN(10-10)", "sort": "dissociative adsorption", "process": "epitaxy on GaN from the vapour, or its doping, pretreatment or contamination", "equation": "Ga(CH₃)₃(g) → Ga(CH₃)₂* + CH₃*", "surface": "GaN(10-10): the unreconstructed m-plane. It is clean. The site is two bonded surface atoms (Al and N), which are bare. In the equation, * marks a group on the surface.", "molecules": ["trimethylgallium"], "series": [{"series": "dissociative adsorption, as the site's atoms change (reaction: Ga(CH₃)₃(g) → Ga(CH₃)₂* + CH₃*; crystal: GaN; face: (10-10); cover of the other sites: none; site: two bonded surface atoms)", "what_changes": "the site's atoms", "here": "at two bonded surface atoms (bare Al and bare N)"}, {"series": "dissociative adsorption, as the reaction changes (crystal: GaN; face: (10-10); cover of the other sites: none; at two bonded surface atoms (bare Al and bare N))", "what_changes": "the reaction", "here": "Ga(CH₃)₃(g) → Ga(CH₃)₂* + CH₃*"}], "method": {"slab": "The slab has 6 atomic layers, and was built at the bulk's r²SCAN+rVV10 lattice constants. Its lowest two layers are held, as is the underside's ending of H. The top's reconstruction and cover were chosen, and weren't tested against others. For this record DFT relaxed all but the 48 held atoms of the slab's 112 (AlGa₄₇N₄₈H₁₆), in a periodic cell of 12.71 by 10.35 Å at 90° (1.32 nm²) that is 25 Å high.", "dft": "Plane-wave PAW DFT in our DFT code, with a cutoff of 510 eV (around which the plane waves fade out), a 2×2 mesh of k-points shifted from Γ by 0.5 and 0.5 of a step, Gaussian smearing of 0.02 eV and a dipole correction. Each gas is one molecule in a box, at the same cutoff. Structures were converged on r²SCAN+rVV10's own forces, to 0.03 eV/Å unless a doubt says otherwise, by our optimiser, in which a learned potential only chooses the next point. Each energy is then a single point with a search for lower electronic states, magnetic ones included. The values in HSE06-D3(BJ), rev-vdW-DF2, RPBE and ωB97M-V are such single points on r²SCAN+rVV10's structures, and not those methods' own minima or saddles. RPBE has no dispersion term, so can put a state that dispersion binds, as it does a large adsorbed molecule, far too high.", "search": "Paths were searched with the potential PET-MAD (PET-MAD-S 1.6, learned from r²SCAN without spin), with D3(BJ) added. From 2 choices of reacting atoms it relaxed 80 poses with the bonds half made, tried to climb from 16 of them to saddles, and drove the bonds from 10 other starts, and found 7 paths, repeats included. The choices were of these sorts: Ga(CH₃)₂ goes to the Al atom and CH₃ to the N atom; Ga(CH₃)₂ goes to the N atom and CH₃ to the Al atom. One of the lowest paths was then tried in DFT. A lower path, or another reaction altogether, may exist. Any barrier between the gas and the path's start wasn't searched for in DFT.", "zero_point_terms": "They are harmonic, from the vibrations of 19 atoms at and around the reacting bonds, with all the others held. Each is for r²SCAN+rVV10's own states, and needn't suit a method whose value is between others."}, "known_errors": ["This sort of step missed our check against measurements. Against 3 measured activation energies of hydrides' and HCl's sticking on Si(001) and Ge(001), with zero-point terms added and the lowest of our mechanisms for each, r²SCAN+rVV10 was off by 0.33 eV on average (98% of their mean size), and too low in each. On the same structures the error was 0.26 eV (77%) in HSE06-D3(BJ), 0.21 eV (62%) in rev-vdW-DF2, 0.19 eV (57%) in RPBE. An apparent activation energy of sticking is only a rough measure of the saddle's energy from the gas.", "In 94 random steps of this kind, a second search with two to four times the tries found a path more than 0.1 eV lower, or one with no barrier, in 6, where barriers averaged 1.0 eV. Six slower ones hadn't ended, and neither search can find a mechanism that wasn't among its routes.", "On our structures, mostly of non-metals, VASP's single points repeated 133 of r²SCAN+rVV10's barriers to 0.008 eV on average (1% of their mean size), and 159 reaction energies to 0.012 eV (1%). A finer k-mesh moved such values by under 0.01 eV on average (under 1%), and by 0.17 eV at most.", "Energies are electronic ones, extrapolated to no smearing, with no zero-point, thermal or entropy terms and no spin–orbit coupling. They hold for this slab and coverage, and the slab's size wasn't varied for this case."], "reacting_bonds": {"site_and_mechanism": "Ga(CH₃)₂ goes to the N atom and CH₃ to the Al atom", "bonds_to_form": ["Ga113–N6", "C114–Al2"], "bonds_to_break": ["Ga113–C114"]}, "outcome": "No barrier was found along this path. DFT followed it downhill to the reacted state. It starts 0.47 eV below the reactants apart, with the gas's nearest atom 3.2 Å from one of the surface's.", "values": [{"quantity": "barrier from the path's start to its end", "definition": "No saddle was found, in r²SCAN+rVV10. The other methods didn't test that.", "eV": {"r²SCAN+rVV10": 0.0}}, {"quantity": "reaction energy", "definition": "The energy of the path's end less that of the reactants apart. It's negative where the step releases energy. The product is the minimum in which this path ends, and may not be the lowest.", "eV": {"r²SCAN+rVV10": -2.54, "HSE06-D3(BJ)": -2.69, "rev-vdW-DF2": -2.26, "RPBE": -1.19, "ωB97M-V": -2.58}, "agreement": "The slab's 4 methods with dispersion agree on the sign, and span 0.43 eV, or 17% of r²SCAN+rVV10's value. RPBE, without dispersion, has the same sign as r²SCAN+rVV10.", "zero_point_term_to_add_eV": {"r²SCAN+rVV10": 0.05}}], "states": {"about": "All of these are r²SCAN+rVV10's, unless a key names another method. An atom's number is its place in the cell, and a bonded neighbour is any atom within about 1.3 times the sum of the covalent radii, which at a saddle can be a mere contact. Energies count from the surface before the step, with any arriving gas far away. A slab's gap and edges are those of the whole thin slab at its k-points, surface states and underside included, so they aren't the material's own. Those points omit Γ, so they can overstate even the slab's gap, and serve only to compare states. Where a molecule has no bound empty level, its LUMO is a state of its box. The dipole is the whole cell's, and is positive where its positive end is on top.", "in_order": [{"state": "the surface before the step", "is": "a minimum", "bonded_neighbours_Å": {"Al2": "N6 1.76, N22 1.84, N23 1.84", "N6": "Al2 1.76, Ga26 1.88, Ga27 1.88"}, "bader_charges_e": {"Al2": 2.43, "N6": -1.94}, "gap_eV": {"r²SCAN+rVV10": 2.67, "HSE06-D3(BJ)": 3.49}, "band_edges_from_the_vacuum_eV": {"r²SCAN+rVV10": {"highest_filled": -5.88, "lowest_empty": -3.21}, "HSE06-D3(BJ)": {"highest_filled": -6.28, "lowest_empty": -2.8}}, "dipole_e_Å": 0.17}, {"state": "the arriving gas", "is": "a molecule of GaC₃H₉", "lengths_Å": {"Ga113–C114": 1.96}, "bonded_neighbours_Å": {"Ga113": "C118 1.96, C114 1.96, C122 1.96", "C114": "H116 1.09, H117 1.09, H115 1.09, Ga113 1.96"}, "bader_charges_e": {"Ga113": 1.31, "C114": -0.41}, "homo_lumo_gap_eV": {"r²SCAN+rVV10": 5.45, "HSE06-D3(BJ)": 6.18}}, {"state": "the path's start", "is": "no minimum, but the point from which DFT's free relaxation began, as the potential's search placed it", "energy_eV": -0.47, "lengths_Å": {"Ga113–N6": 3.64, "C114–Al2": 3.59, "Ga113–C114": 1.98}}, {"state": "the path's end", "is": "a minimum", "energy_eV": -2.54, "lengths_Å": {"Ga113–N6": 1.92, "C114–Al2": 1.98, "Ga113–C114": 2.93}, "bonded_neighbours_Å": {"Al2": "N23 1.91, N6 1.91, N22 1.92, C114 1.98", "N6": "Al2 1.91, Ga113 1.92, Ga26 1.93, Ga27 1.93", "Ga113": "N6 1.92, C118 1.95, C122 1.97", "C114": "H116 1.09, H117 1.10, H115 1.10, Al2 1.98"}, "bader_charges_e": {"Al2": 2.47, "N6": -1.86, "Ga113": 1.39, "C114": -0.73, "sum over the atoms from the gas": -0.21}, "gap_eV": {"r²SCAN+rVV10": 2.69, "HSE06-D3(BJ)": 3.52}, "dipole_e_Å": 0.28}]}, "structures": {"about": "Positions in Å of the reacting groups and the atoms that hold them, with the vacuum along +z. The slab is periodic in its plane, so two bonded atoms may be printed a cell apart. The minima and saddles are r²SCAN+rVV10's.", "the path's start": "Al2 4.76 2.67 13.66; N6 4.77 4.43 13.91; N22 3.21 1.91 13.02; N23 6.32 1.91 13.02; Ga26 3.20 5.11 13.11; Ga27 6.33 5.11 13.11; Ga113 4.75 3.79 17.50; C114 4.49 1.86 17.15; H115 4.41 1.44 18.16; H116 3.56 1.59 16.64; H117 5.33 1.34 16.67; C118 3.17 4.85 17.95; H119 2.84 4.54 18.94; H120 3.38 5.92 18.00; H121 2.34 4.68 17.26; C122 6.57 4.41 17.87; H123 7.21 4.35 16.98; H124 6.60 5.42 18.26; H125 7.02 3.74 18.62", "the path's end": "Al2 4.78 2.57 13.98; N6 4.76 4.48 13.91; N22 3.24 1.94 13.03; N23 6.30 1.94 13.00; Ga26 3.16 5.11 13.03; Ga27 6.36 5.11 13.03; Ga113 4.73 5.00 15.76; C114 4.93 2.08 15.89; H115 5.53 2.75 16.52; H116 3.96 1.97 16.40; H117 5.42 1.10 15.96; C118 3.12 4.83 16.85; H119 3.40 4.52 17.86; H120 2.64 5.81 16.93; H121 2.40 4.13 16.44; C122 6.25 6.08 16.37; H123 7.17 5.80 15.85; H124 6.04 7.15 16.19; H125 6.39 5.97 17.45"}, "run_times": ["relaxations with the learned potential PET-MAD and D3(BJ) (112 atoms): 32 s on 8 vCPUs (AMD EPYC).", "search for the step's paths with the learned potential PET-MAD and D3(BJ) (125 atoms): 2,368 s on 16 vCPUs (AMD EPYC).", "r²SCAN+rVV10 relaxation in our DFT code, with the learned potential PET-MAD choosing the steps (112 atoms): 157 s on 16 vCPUs (Intel Xeon).", "r²SCAN+rVV10 single point in our DFT code, with a search for lower electronic states, 3 runs (112 to 125 atoms): 114 to 384 s each on 16 vCPUs (AMD EPYC, Intel Xeon).", "r²SCAN+rVV10 relaxation of a molecule in our DFT code, with the learned potential PET-MAD choosing the steps (13 atoms): 19 s on 8 vCPUs (AMD EPYC).", "r²SCAN+rVV10 single point of a molecule in our DFT code, with a search for lower electronic states (13 atoms): 30 s on 8 vCPUs (AMD EPYC).", "r²SCAN+rVV10 search for saddles and their ends in our DFT code, with the learned potential PET-MAD choosing the steps (125 atoms): 936 s on 16 vCPUs (Intel Xeon).", "rev-vdW-DF2 single point of a molecule in our DFT code, with a search for lower electronic states (13 atoms): 15 s on 8 vCPUs (AMD EPYC).", "RPBE single point of a molecule in our DFT code, with a search for lower electronic states (13 atoms): 14 s on 8 vCPUs (AMD EPYC).", "HSE06-D3(BJ) single point of a molecule in our DFT code, with a search for lower electronic states (13 atoms): 25 s on 8 vCPUs (AMD EPYC).", "ωB97M-V single point of a molecule in our DFT code, with a search for lower electronic states (13 atoms): 55 s on 8 vCPUs (AMD EPYC).", "rev-vdW-DF2 single point in our DFT code, with a search for lower electronic states, 2 runs (112 to 125 atoms): 92 to 99 s each on 16 vCPUs (AMD EPYC).", "RPBE single point in our DFT code, with a search for lower electronic states, 2 runs (112 to 125 atoms): 89 to 94 s each on 16 vCPUs (AMD EPYC).", "HSE06-D3(BJ) single point in our DFT code, with a search for lower electronic states, 2 runs (112 to 125 atoms): 23 to 26 s each on one H100.", "ωB97M-V single point in our DFT code, with a search for lower electronic states, 2 runs (112 to 125 atoms): 55 to 64 s each on one H100.", "r²SCAN+rVV10 force constants by finite differences in our DFT code, 2 runs (112 to 125 atoms): 592 to 2,408 s each on 16 vCPUs (AMD EPYC, Intel Xeon).", "r²SCAN+rVV10 force constants by finite differences in our DFT code (13 atoms): 217 s on 8 vCPUs (AMD EPYC)."]}